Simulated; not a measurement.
{"formula": "Cd4Te3Se", "space_group": "Pmm2", "property": "vacancy", "of": {"defect": "Se vacancy", "charge": 0}, "method": {"name": "r²SCAN+rVV10 supercell, relaxed in a fixed cell", "program": "dft", "known_error": "In 25 pure metals the vacancy's energy was 0.3 eV from the measured one on average and up to 1.1 eV off, and five vacancies other than O's in compounds with a gap were 0.2 to 1.1 eV too low; no alloy or metallic compound was checked, and of magnetic compounds only two oxides, whose O vacancies were 0.3 and 0.9 eV too high."}, "notes": ["It is in a supercell of 64 atoms that repeats every 12.8 Å.", "In the compound the chemical potential of Se is at most its element's, and wherever it is lower, the vacancy costs less by as much.", "Only the neutral defect was calculated, though in a crystal with a gap a charged one may cost less.", "The values leave out spin–orbit coupling.", "The remaining notes are on the crystal's structure and ground state.", "Without spin–orbit coupling, a narrow gap in r²SCAN+rVV10 of a compound of Sb, Te, Hg or Tl can be too wide as well as too narrow.", "With spin–orbit coupling a gap in r²SCAN+rVV10 is usually too narrow, so it needn't be nearer the real one than the gap without."], "values": {"formation_energy_with_its_atom_put_in_its_element_eV": 2.96, "the_same_with_no_atom_moved_eV": 3.89, "element_as": "trigonal Se (space group P3_121)", "change_of_net_moment_muB": 0.0}, "structure": {"cell": {"a": 4.538, "b": 9.084, "c": 6.394}, "sites": [["Cd", "1a", 0, 0, 0], ["Cd", "1b", 0, 0.5, 0.0353], ["Cd", "2h", 0.5, 0.2618, 0.5], ["Te", "1c", 0.5, 0, 0.2603], ["Te", "2g", 0, 0.2581, 0.7595], ["Se", "1d", 0.5, 0.5, 0.2581]], "relaxed_in": "r²SCAN+rVV10", "starting_structure": "a calculated one from the Materials Project"}, "ground_state": {"method": "r²SCAN+rVV10", "program": "dft", "energy_above_hull_meV_per_atom": 8, "magnetic_order": "none"}, "notes_on_the_results": {"notes": ["Relaxing moves the nearest atoms: 4 Cd by between 0.66 Å inwards and 0.84 Å outwards. The distances that shorten by 0.4 Å or more, to under 3.6 Å, are 3 Cd–Cd from 4.32 to 3.10 Å.", "The crystal's gap in r²SCAN+rVV10 is 0.98 eV, and the vacancy leaves no level deep in it, and no free electrons or holes. Its filled levels lie in the valence band or near it, so any electrons that it frees lie that low, which doesn't rule out a deep donor.", "A learned potential (PET-OMat) gave DFT its first guess. It also pushed the atoms around this vacancy to look for other minima, and the lowest that it reached in that way led DFT to the form that counts. Such a search can miss a still lower one. Also relaxed: the same site from its first guess, 0.14 eV higher (its largest move is Cd's 0.83 Å and its shortest new contact is Cd–Cd at 2.82 Å)."]}, "run_times": {"this_property": ["The learned potential PET-OMat, relaxations of a supercell with a vacancy (63 atoms, 1 defect position): 68 s on 16 vCPUs (AMD EPYC).", "r²SCAN+rVV10 relaxation in a fixed cell, 4 runs (9 k-points): from 73 s (64 atoms, 5 steps) to 2.8 min (63 atoms, 13 steps) on 16 vCPUs (AMD EPYC), summing to 7.5 min.", "r²SCAN+rVV10 single point, 9 runs (63 atoms): from 45 s (9 k-points) to 2.0 min (9 k-points, spin-polarised) on 16 vCPUs (AMD EPYC), summing to 12 min.", "r²SCAN+rVV10 single point (8 atoms, 72 k-points): 10 s on 4 vCPUs (Intel Xeon 6975P-C).", "Together these used 5.6 vCPU-hours.", "Its runs, timed or not, include those on the perfect crystal, but not any shared ones behind its element's energy."]}}